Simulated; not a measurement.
{"property": "migration barrier of a dopant or an impurity", "host": "Y3Al5O12", "host_structure": "garnet", "guest": "Hf", "defect": "interstitial Hf", "charge": 2, "unpaired_electrons": 0, "choice_of_charge": "A rough first look in r²SCAN tried the charges +4, +3 and +2. This one was taken as the lowest of those over part of the gap. It needn't be the stable one at a given Fermi level.", "definition": "The highest point of the lowest path that was found on which the guest can travel without end in at least one direction, counted from the defect's lowest form (a form is a relaxed local minimum), at a fixed charge and spin. As for diffusion in equilibrium, the path needn't pass through that form, though a guest that starts there has to get out of it first. The guest may take a host atom's site while that atom stays beside it (within 3.3 Å for the lowest form, unless the path has a lower one, and about 4.7 Å on the way, or 0.3 Å more in the larger cell). It leaves out the energy to form the defect, and any trapping at others.", "method": "Plane-wave PAW DFT in our DFT code, on the host's r²SCAN lattice, with the supercell fixed and all atoms free. Forms were relaxed from many starts and joined by climbing-image elastic bands, in r²SCAN at 420 eV, in 80 sites with one mean-value k-point. The search then went on from its low forms and hops in 320 sites with the Γ point. In all it took 281 relaxations and 231 bands in r²SCAN. r²SCAN's barrier is from single points on the deciding structures, at 520 eV with one mean-value k-point. HSE06's adds to each of those the change from r²SCAN to HSE06 in the 80-site cell, where both relaxed the forms and the bands. HSE06 had no search of its own. The barrier has no spin polarisation. Single points at 420 eV, with the searches' k-points, then tested the lowest form and the highest saddle against r²SCAN's triplet and, if that lay under 2.5 eV above, against a start with opposite spins. Warnings about magnetism can come from those. A charged cell has a uniform background, and no correction, which would nearly cancel in a barrier. There is no zero-point, thermal, spin–orbit or added dispersion term.", "known_errors": "Against measured barriers of interstitials, r²SCAN missed 13 in covalent semiconductors, mostly silicon, by 0.11 eV on average (at worst 0.75 too low); 5 of H, Li and He in TiO₂, SnO₂ and In₂O₃ by 0.42 eV on average (at worst 1.15 too low); and 10 loosely measured ones, most in nitrides, by 0.43 eV on average (at worst 1.15 too low). HSE06 did about as well. None was of a halogen or in HfO₂, ZrO₂ or Al₂O₃, and a measured barrier can include trapping or be along a harder direction. The search can miss a lower form or path. A second one, with other random starts and twice the effort, moved 3 of 97 barriers by over 0.1 eV. VASP, on the same structures, came within 0.02 eV of 18 r²SCAN barriers of closed-shell defects in hosts with a gap, on average, and 0.11 at worst.", "migration_barrier_eV": {"r2SCAN": 2.4, "HSE06": null}, "r2SCAN_barrier_is_for_travel": "in all three dimensions", "why_null": {"HSE06": "In the smaller cell the highest point of its hop was an end that had to be held in place, so HSE06's change wasn't taken at a saddle."}, "directions": {"about": "These are r²SCAN's as relaxed, and those by extent count from form A. Directions and planes are in the conventional cell, and stand for their equivalents, which together may span more dimensions than one path does. All but the lowest had a lighter search, and so are upper bounds.", "r2SCAN_barriers_by_extent_of_travel_eV": {"in all three dimensions": 2.4}, "if_it_never_rests_on_a_host_site": {"r2SCAN_barrier_eV": 1.48, "from_a_form_whose_r2SCAN_energy_is_eV": 1.35, "which_is": "Hf between the sites, with a displaced Al atom 2.5 Å from it. Nearest to the guest are 4 O at 1.94 to 2.18 Å."}}, "path": {"about": "Structures and energies here are r²SCAN's as relaxed, before the final single points, and energies count from form A. A letter stands for all of a form's copies by symmetry, and a hop may be taken either way. Up to five of the lowest forms are listed, with those on the path. Other atoms than those named may lie well off their sites.", "forms": {"A": {"r2SCAN_energy_eV": 0.0, "is": "Hf on a site of Al, with a displaced Al atom 2.8 Å from it. Nearest to the guest are 6 O at 2.08 to 2.16 Å."}, "B": {"r2SCAN_energy_eV": 0.37, "is": "Hf on a site of Al, with a displaced Al atom 4.0 Å from it. Nearest to the guest are 6 O at 2.06 to 2.25 Å."}, "C": {"r2SCAN_energy_eV": 0.84, "is": "Hf on a site of Al, with a displaced Al atom 4.2 Å from it. Nearest to the guest are 5 O at 2.05 to 2.16 Å and 1 O at 2.44 Å."}, "D": {"r2SCAN_energy_eV": 0.92, "is": "Hf on a site of Al, with a displaced Al atom 2.8 Å from it. Nearest to the guest are 6 O at 2.06 to 2.21 Å."}, "E": {"r2SCAN_energy_eV": 1.11, "is": "Hf on a site of Al, with a displaced Al atom 2.9 Å from it. Nearest to the guest are 6 O at 1.99 to 2.12 Å."}, "F": {"r2SCAN_energy_eV": 1.13, "is": "Hf on a site of Al, with a displaced Al atom 3.0 Å from it. Nearest to the guest are 6 O at 2.01 to 2.17 Å."}, "G": {"r2SCAN_energy_eV": 1.18, "is": "Hf on a site of Al, with a displaced Al atom 3.0 Å from it. Nearest to the guest are 6 O at 2.00 to 2.20 Å."}, "H": {"r2SCAN_energy_eV": 1.63, "is": "Hf between the sites. Nearest to the guest are 5 O at 1.96 to 2.31 Å."}, "I": {"r2SCAN_energy_eV": 1.85, "is": "Hf between the sites. Nearest to the guest are 6 O at 1.95 to 2.17 Å."}, "J": {"r2SCAN_energy_eV": 2.1, "is": "Hf 0.9 Å from a site of Al, with a displaced Al atom 2.5 Å from it. Nearest to the guest are 3 O at 1.95 to 1.98 Å and 1 O at 2.38 Å."}, "K": {"r2SCAN_energy_eV": 2.35, "is": "Hf between the sites. Nearest to the guest are 6 O at 1.91 to 2.33 Å."}}, "hops": [{"hop": 1, "between": ["D", "A"], "largest_moves": "Al by 0.8 Å and O by 0.8 Å", "r2SCAN_energies_along_it_eV": [0.92, 1.04, 0.54, 0.06, 0.0]}, {"hop": 2, "between": ["B", "D"], "largest_moves": "Al by 1.2 Å and Al by 1.1 Å", "r2SCAN_energies_along_it_eV": [0.37, 0.52, 0.85, 1.16, 0.92]}, {"hop": 3, "between": ["J", "B"], "largest_moves": "Al by 1.6 Å, Al by 1.4 Å and Hf by 1.0 Å", "r2SCAN_energies_along_it_eV": [2.1, 2.15, 2.2, 1.88, 1.68, 1.45, 0.75, 0.37]}, {"hop": 4, "between": ["H", "J"], "largest_moves": "Hf by 1.6 Å, Al by 1.3 Å and Al by 1.2 Å", "r2SCAN_energies_along_it_eV": [1.63, 1.82, 2.08, 2.07, 2.07, 2.15, 2.4, 2.21, 2.1], "is_the_highest": true}, {"hop": 5, "between": ["H", "K"], "largest_moves": "O by 0.8 Å and Hf by 0.6 Å", "r2SCAN_energies_along_it_eV": [1.63, 1.81, 1.97, 2.37, 2.35]}, {"hop": 6, "between": ["K", "I"], "largest_moves": "Al by 1.0 Å and Hf by 0.5 Å", "r2SCAN_energies_along_it_eV": [2.35, 2.39, 2.18, 1.92, 1.85]}, {"hop": 7, "between": ["I", "I"], "largest_moves": "O by 0.5 Å, O by 0.5 Å, O by 0.5 Å, O by 0.5 Å, Al by 0.5 Å, Al by 0.5 Å and Hf by 0.4 Å", "r2SCAN_energies_along_it_eV": [1.85, 2.25, 2.27, 1.94, 1.85]}, {"hop": 8, "between": ["C", "B"], "largest_moves": "Al by 1.6 Å", "r2SCAN_energies_along_it_eV": [0.84, 0.9, 1.14, 1.1, 0.63, 0.37]}, {"hop": 9, "between": ["C", "D"], "largest_moves": "Al by 1.5 Å and Al by 1.1 Å", "r2SCAN_energies_along_it_eV": [0.84, 0.99, 1.19, 1.29, 1.26, 1.08, 0.92]}], "a_sequence_of_hops_that_repeats": [1, 2, 3, 4, 5, 6, 7, 6, 5, 4, 3, 8, 9, 2, 8, 9, 1], "at_the_highest_saddle": "Nearest to the guest are 3 O at 1.95 to 1.97 Å."}, "r2SCAN_as_relaxed_by_sites_in_the_supercell_eV": {"80": 2.44, "320": 2.4, "80, for the larger cell's form and saddle": 2.44}, "structures": {"about": "The cells are the host's r²SCAN ones. The atoms are those within 4.5 Å of the guest, in Å from it, as r²SCAN relaxed them. The saddle needn't lie beside the lowest form.", "space_group": "Ia-3d (230)", "conventional_cell_ang": [[12.009, 0.0, 0.0], [0.0, 12.009, 0.0], [0.0, 0.0, 12.009]], "supercell_ang": [[12.009, 12.009, 0.0], [12.009, -12.009, 0.0], [-12.009, 0.0, -12.009]], "lowest_form": ["Hf 0.00 0.00 0.00", "O -0.79 1.91 -0.22", "O 0.58 -1.93 0.49", "O 2.02 0.53 0.27", "O -0.57 -0.92 -1.83", "O -1.97 -0.42 0.73", "O 0.19 0.62 2.06", "Al 2.08 1.31 -1.41", "Al -1.66 -0.07 -2.93", "Y 3.00 -1.58 0.19", "Al -0.19 3.15 -1.32", "Y -0.12 -3.20 -1.35", "Y 1.24 -0.54 -3.20", "Al 1.38 -0.05 3.19", "Y -0.15 3.03 1.73", "Y -3.19 1.45 0.19", "Al -0.11 -3.10 1.66", "Al -3.17 -1.58 0.14", "Y -1.64 -0.04 3.21", "O -2.74 1.14 -2.24", "O 1.19 2.66 -2.35", "Al 3.32 1.60 0.91", "O 2.49 -1.30 2.59", "O 2.17 2.78 1.53", "O -2.55 -2.72 -1.05", "O -1.32 -2.44 2.77", "O 3.22 -1.33 -2.22", "O -0.49 0.58 -4.10", "O 3.43 2.43 -0.75", "O 0.50 4.25 -0.16", "O 2.31 -3.47 -1.05", "O 1.10 -2.71 -3.24", "O -0.73 -4.30 0.54", "O -4.37 -0.43 -0.46", "O -2.55 3.32 1.40", "O 4.31 0.16 0.94", "O 0.24 -0.67 4.40", "O -1.37 2.36 3.57", "O -3.50 1.16 2.57"], "highest_saddle": ["Hf 0.00 0.00 0.00", "O -1.91 -0.26 -0.26", "O 0.49 -1.55 1.08", "O 0.91 1.60 -0.70", "Al 0.39 -1.38 -2.09", "O -1.07 1.94 1.39", "Al 0.15 2.79 0.42", "Al 1.63 -0.72 2.20", "O 2.56 0.50 1.30", "Y -1.51 -0.97 2.30", "O 2.12 -1.05 -1.88", "O -0.62 -2.74 -1.56", "O -0.16 -0.13 -3.22", "O 0.41 -0.04 3.25", "Al -3.00 0.87 -1.11", "Y 3.22 0.88 -1.23", "Y 0.16 2.47 -2.67", "O 1.35 3.10 1.62", "O -2.24 1.92 -2.32", "Y 0.06 -3.80 0.41", "Y -2.96 -2.20 -1.08", "O -0.58 3.71 -0.84", "Al 3.22 -2.19 -1.10", "O -3.31 -1.96 1.34", "O -3.55 2.02 0.08", "O -3.20 0.51 2.50", "O 2.51 -3.27 0.09", "O -1.17 -3.20 2.33", "Y 0.08 2.34 3.40", "Al -2.88 2.37 1.86", "O 2.82 -1.91 2.61", "Al 3.08 2.36 1.90", "O 2.56 2.76 -2.41", "O -4.11 -0.32 -1.75", "O 4.35 -1.00 -0.48"]}, "warnings_in_any_run_including_those_set_aside": {"cutoff_below_recommended": "The cutoff of 420 eV is below the recommended 500 eV.", "changed_orbitals": "An atom's p, d or f electrons moved to other orbitals or atoms between two SCF runs.", "neb_electronic_states": "The barrier may be based on energies from two different electronic states.", "neb_end_point": "The last end point has a residual force of 1.32 eV/Å, so the barrier from this end point is underestimated.", "barrier_in_doubt": "The path is highest at an end point, so it has no barrier, to the accuracy of force_tolerance.", "gap_may_close": "The band gap may be spurious or overestimated because this calculation uses exact exchange with too few k-points.", "lost_moment": "An atom or the cell lost its initial magnetic moment."}, "run_times": ["a first look at one charge, with several r²SCAN relaxations side by side, in our DFT code (81 atoms): 301 s on 16 vCPUs (AMD EPYC).", "a stretch of the search, which is many r²SCAN relaxations and elastic bands, in our DFT code, 8 runs (81 to 321 atoms): 4,006 to 6,916 s each on 16 vCPUs (AMD EPYC, Intel Xeon).", "r²SCAN single point, in our DFT code, 2 runs (81 atoms): 13 s each on 16 vCPUs (AMD EPYC).", "r²SCAN single point, at the higher cutoff and on the finer mesh, in our DFT code, 4 runs (321 atoms): 86 to 108 s each on 16 vCPUs (AMD EPYC).", "relaxations in r²SCAN and then in HSE06, in our DFT code (81 atoms): 69 s on 16 vCPUs (AMD EPYC).", "elastic bands in r²SCAN and then in HSE06, with their ends' relaxations, in our DFT code, 3 runs (81 atoms): 412 to 624 s each on 16 vCPUs (AMD EPYC).", "HSE06 single point, in our DFT code (81 atoms): 31 s on 16 vCPUs (AMD EPYC).", "r²SCAN single points that test a closed shell against spin-polarised states, in our DFT code (321 atoms): 380 s on 16 vCPUs (AMD EPYC).", "r²SCAN and HSE06 single points that test a closed shell against spin-polarised states, in our DFT code, 2 runs (81 atoms): 236 to 319 s each on 16 vCPUs (AMD EPYC)."]}